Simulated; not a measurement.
{"formula": "NiPdCu3", "space_group": "P-1", "property": "orbital make-up of the electronic states", "method": {"name": "r²SCAN, with Löwdin's projections of the states", "program": "our DFT code", "known_error": "In our tests on 61 crystals, our DFT code and VASP agreed within 0.05 eV on a centre and 1 point on a share nine times in ten, but another choice of orbitals often changes a share by 10 to 60% of itself, and typically moves a centre by 0.1 eV, or by 0.3 for an early metal's d and 0.7 for a metal's p."}, "notes": ["Our DFT code projects the states on free atoms' orbitals, made orthogonal by Löwdin's method, and our own script averages over energy, so counts and shares are approximate.", "A shell's centre is the mean energy of the middle 80% of its filled states, over all its element's atoms, and its marks are the means around their 10% and 90% points. Its count includes its share of the bonds, so a formally empty shell has one too.", "Energies are from the Fermi level, and states are counted down to −12 eV. A shell may have gaps between its marks, so its centre is a mean and needn't be a level. Weight in a distant band can pull a mark far out, and the centre too.", "Densities of states are of both spins, and are converged to about 5%, except beside narrow peaks and in dips. Those at the Fermi level are averaged over about 0.1 eV, so beside a steep edge they take in its tail.", "The rest of the states lies in shells that aren't named, such as most elements' outer s, or in no orbital, as between the atoms. Most metals' empty p shells aren't projected on, so their neighbours' counts and shares take in part of that weight."], "caution": "The crystal's structure or ground state is in some doubt; see the notes after the results.", "structure": {"cell": {"a": 4.431, "b": 5.148, "c": 5.731, "alpha": 103.06, "beta": 97.8, "gamma": 105.81}, "sites": [["Ni", "2i", 0.1026, 0.452, 0.1863], ["Pd", "2i", 0.2831, 0.8423, 0.6008], ["Cu", "2i", 0.1048, 0.9473, 0.1888], ["Cu", "2i", 0.309, 0.3548, 0.6066], ["Cu", "2i", 0.5001, 0.7436, 0.9993]], "relaxed_in": "r²SCAN", "starting_structure": "a calculated one from the Alexandria database"}, "values": {"filled_shells": {"Ni 3d": {"electrons_per_atom": 8.9, "centre_eV": -1.36, "lower_mark_eV": -3.5, "upper_mark_eV": -0.3}, "Pd 4d": {"electrons_per_atom": 9.5, "centre_eV": -3.05, "lower_mark_eV": -5.0, "upper_mark_eV": -0.9}, "Cu 3d": {"electrons_per_atom": 9.8, "centre_eV": -2.67, "lower_mark_eV": -4.3, "upper_mark_eV": -1.2}}, "states_at_the_fermi_level_per_eV_per_atom": 0.48, "mean_states_per_eV_per_atom_in_ranges_from_the_fermi_level": {"−1.5 to 0 eV": 1.71, "−0.3 to 0 eV": 0.84, "0 to 0.3 eV": 0.4, "0 to 1.5 eV": 0.33}, "shares_at_the_fermi_level_percent": {"Ni 3d": 48, "Cu 3d": 16, "Pd 4d": 13, "the rest": 23}, "states_at_the_fermi_level_per_eV_per_atom_of_its_element": {"Ni 3d": 1.17, "Pd 4d": 0.32, "Cu 3d": 0.13}}, "ground_state": {"method": "r²SCAN", "program": "our DFT code", "energy_above_hull_meV_per_atom": 66, "magnetic_order": "antiferromagnetic", "kind_of_order_is_decided_in_this_method": false}, "notes_on_the_results": {"notes": ["Within 1.5 eV of the Fermi level the density of states, per eV and atom and averaged over about 0.1 eV, is highest (2.31) at −1.40 eV. Within 1.5 eV of the Fermi level it is lowest (0.28) at the upper end of that range.", "The remaining notes are on the crystal's structure and ground state.", "The magnetic order is undecided, since the lowest states are too close to rank with confidence. Only some starts reach its moments, and DFT often gives such a metal moments that the real one lacks, so this one's may not be real."]}, "run_times": {"this_property": ["Our DFT code, r²SCAN single point with density of states (20 atoms, 252 k-points, 1,452-point k-mesh for the density of states, spin-polarised): 23 min on 16 vCPUs (Intel Xeon)."]}}